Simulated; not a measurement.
{"formula": "Ti2FeCoIr2In2", "space_group": "P-4m2", "property": "magnetic moments under pressure", "method": {"name": "r²SCAN, from cells of slightly less and more volume with the shape and atoms relaxed, at 0 K", "program": "dft", "known_error": "In our tests of r²SCAN on three strongly magnetic metals, the net moment's fall with pressure was within 12% of the measured one in two of them, but three times too small in YFe₂, and in 29 crystals whose d ln m/d ln V was 1 or more, another meta-GGA found no magnetic order in half, and typically differed by a factor of two in the rest."}, "notes": ["The values leave out spin–orbit coupling.", "The remaining notes are on the crystal's structure and ground state.", "r²SCAN puts the magnetic metals Cr, Fe and Co too low in energy beside many of their compounds, so one that has been made can seem unstable, most of all where that element is among its competing phases.", "r²SCAN can give a metal moments that are too large, or that the real one lacks, and can choose the wrong order."], "caution": "Some of these results are doubtful; see the notes after them.", "values": {"log_moment_slope_with_log_volume": null, "hydrostatic_bulk_modulus_GPa": null}, "structure": {"cell": {"a": 4.411, "c": 6.256}, "sites": [["Ti", "2g", 0, 0.5, 0.2494], ["Fe", "1a", 0, 0, 0], ["Co", "1c", 0.5, 0.5, 0.5], ["Ir", "1b", 0.5, 0.5, 0], ["Ir", "1d", 0, 0, 0.5], ["In", "2g", 0, 0.5, 0.748]], "relaxed_in": "r²SCAN", "starting_structure": "a calculated one from the Open Quantum Materials Database"}, "ground_state": {"method": "r²SCAN", "program": "dft", "energy_above_hull_meV_per_atom": 113, "magnetic_order": "antiferromagnetic", "kind_of_order_is_decided_in_this_method": false}, "notes_on_the_results": {"notes": ["Under pressure the cell's shape doesn't follow smoothly, so the numbers that follow may be far off, and don't count as results. With 2% less and more volume (steps of 0.02 in ln V), and the shape and atoms relaxed, in the same magnetic order, the pressure changes by +3.59 and −3.32 GPa, which is a bulk modulus of 173 GPa. Each 1% of volume changes a by 0.29% and c by 0.42%. The integral of the spin density's size, which is 0.67 μB per atom, changes by −3.24% when squeezed and by +2.78% when stretched, so d ln m/d ln V is 1.50.", "Its elastic constants didn't settle whether the structure is mechanically stable, and these results are for it with its symmetry kept.", "The remaining notes are on the crystal's structure and ground state.", "The magnetic order is undecided, since the lowest states are too close to rank with confidence."]}, "run_times": {"this_property": ["r²SCAN relaxation in a fixed cell, 8 runs (16 atoms, 360 k-points, spin-polarised): from 1.8 min (2 steps) to 3.2 min (3 steps) on 16 vCPUs (Intel Xeon), summing to 20 min."]}}